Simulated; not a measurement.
{"formula": "K2Cd(CN)4", "space_group": "Fd-3m", "property": "the elastic constants, and the bulk, shear and Young's moduli", "method": {"name": "small strains, starting from the crystal as relaxed in SCAN", "program": "VASP 6.6.1", "run_in": "SCAN", "as_run": ["VASP strained the relaxed crystal, in SCAN."], "in_general": "The cell is strained slightly along each independent direction, its atoms are relaxed, and the elastic constants are read from the stresses, in the ground state's own method and magnetic order. The moduli are Hill's means for a dense polycrystal at 0 K. They say how a perfect crystal gives at first, and nothing of when it yields or breaks. Our DFT code, VASP or ABINIT gives the forces and stresses, and our own scripts fit the constants to them. Outside our DFT code they also relax the atoms, and they correct VASP's stress for its cutoff."}, "notes": ["VASP strained the relaxed crystal, in SCAN."], "structure": {"origin_choice": 2, "cell": {"a": 12.804}, "sites": [["K", "16c", 0, 0, 0], ["Cd", "8b", 0.375, 0.375, 0.375], ["C", "32e", 0.2758, 0.2758, 0.2758], ["N", "32e", 0.2235, 0.2235, 0.2235]], "relaxed_in": "SCAN", "starting_structure": "a calculated one from the Materials Project"}, "values": {"bulk_modulus_in_GPa": 18, "shear_modulus_in_GPa": 3, "Young's_modulus_in_GPa": 9}, "notes_on_the_results": {"notes": ["Elastic constants in GPa (atoms relaxed under strains of about 1%): C₁₁ = 23.5, C₁₂ = 14.6, C₄₄ = 2.6.", "A polycrystal, by Hill's mean: bulk modulus 17.5 GPa, shear modulus 3.3 GPa, Young's modulus 9.2 GPa, Poisson's ratio 0.41."]}, "run_times": {"this_calculation": ["The learned potential PET-OMat, finite-difference Hessian to precondition DFT's relaxation, 3 runs (22 atoms): 9 to 10 s each on 4 vCPUs (AMD EPYC), summing to 28 s.", "VASP, SCAN relaxation in a fixed cell for the elastic constants, 3 runs (22 atoms, 4×4×4 k-mesh): from 8.2 min (2 steps) to 64 min (11 steps) on 16 vCPUs (AMD EPYC), summing to 2.0 h.", "Together these used 33 vCPU-hours."]}}